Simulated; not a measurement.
{"title": "Electromigration barriers: the La vacancy on LaSi2(112)", "crystal": {"formula": "LaSi2", "structure": "ThSi2 type", "space group": "I4_1/amd (141)", "r²SCAN conventional cell's edges in Å, and its angles": [4.376, 4.376, 13.696, 90.0, 90.0, 90.0]}, "face": "An ideal cut, bare and relaxed, with no search for a reconstruction or segregation. It has Si outermost. Of this plane's 3 ideal cuts it's the lowest in r²SCAN, at the exact composition. Of the 5 densest lattice planes that were compared, this has the lowest r²SCAN surface energy, as the mean of a cut's two sides. Those cuts are all between whole layers. A face with only part of its top layer wasn't among them, and can be lower.", "method": "Plane-wave PAW DFT, in a periodic slab of 96 atoms, 9.4 Å thick, with its lowest layers held, about 15 Å of vacuum and a dipole correction, at the perfect crystal's lattice at 0 K, with no spin–orbit coupling or zero-point energy. The learned potential PET-MAD proposed the starting structures, and gives none of the values. Structures and vibrations are r²SCAN's, without spin, with 0.25 eV of Gaussian smearing and k-points about 0.22 Å⁻¹ apart. Energies are single points on an interpolated mesh that is twice as fine, extrapolated from 0.15 eV of smearing to none, each with a search for lower electronic and magnetic states at 0.42 Å⁻¹. PBEsol and RPBE take those structures, scaled to their own volumes of the crystal. The smooth cutoff's middle is 360 eV in r²SCAN and 360 eV in the others.", "lab_check": "This method missed its lab check. The main method differed from 11 measured barriers of a metal's own adatom, on faces of Al, Cu, Ir, Rh and W, by 22% on average (9 too high), and gave no value for 1 more. Our limit for passing is 20%. Vacancies, formation energies and compounds' faces are unchecked.", "our_tests": "In r²SCAN, on pure metals, larger slabs moved 47 defects' easiest barriers on average by 5% of their mean size (0.29 eV at most, and 8 by over 10%), their formation energies by 10% (0.22 eV, and 22), and 39 activation energies by 4% (0.28 eV, and 7). Denser k-points moved barriers and activation energies by under 1% on average, and δD's prefactor by up to twofold. Compounds' faces weren't tested so. A search can miss a lower form or route. ", "about": "As this defect travels it carries 1 La atom the other way. A migration barrier is the highest saddle of the lowest route found on which the defect advances without end, over the lowest form that has the same atoms, which needn't lie on that route. How much it carries depends on its number too, so the activation energy adds its formation energy, with atoms taken from or given to the bulk. That is an effective energy at 300 °C, with the chemical potentials that the bulk's single defects set at the exact composition. δD is its number per area in equilibrium, with its vibrations' entropy, times its diffusion coefficient and an atom's volume, on a terrace with no steps or thermal expansion. Neither δD nor the activation energy is given where it forms for under 0.15 eV in this slab, since a face with so cheap a defect wouldn't stay as it was cut. Rates are from classical harmonic transition-state theory, with the forms in equilibrium with each other, and are poor for barriers under about 0.15 eV. All methods use r²SCAN's vibrations of all the free atoms, in which any mode under 0.6 THz counts as that, but for a saddle's unstable one. Diffusion is that of a walk on the listed hops. A hop with no prefactor of its own takes that of r²SCAN's limiting one, and a form with no vibrations of its own takes the entropy of r²SCAN's lowest. The walk's count of parallel paths can be threefold off. The temperatures stand for a working chip, an accelerated test and the hottest step in making its wiring, at zero pressure. The current's force isn't calculated here. Lengths are in Å, volumes in Å³, charges in e and moments in μB. Bader charges are rough, and are left out where the program found their basins unstable.", "search": {"about": "The potential tried hops of near atoms of either element into an empty site, and of two in a chain where one alone fell back. The defect had to stay within about 5 Å across, with at most three further misplaced atoms or empty sites, and no deeper than 1.6 Å. That width left out its displaced neighbours. It sought no saddle over 7 eV. r²SCAN screened the likely hops by single points, and refined the lowest routes by climbing-image elastic bands.", "on the potential": {"forms": 120, "elastic bands": 565}, "in r²SCAN": {"single points": 19, "relaxations": 1, "elastic bands": 1}}, "effective formation energy of its lowest form, eV": {"RPBE": 0.4}, "supercell": [[12.3783, -7.5146, 0.0], [12.3783, 7.5146, 0.0], [0.0, 0.0, 24.0]], "top layers of the clean face, in r²SCAN": {"Si": {"mean Bader charge": -0.7}, "La": {"mean Bader charge": 1.48}}, "forms, with energies over each method's lowest": [{"form": 1, "energy, eV": {"r²SCAN": 0.0, "PBEsol": 0.0, "RPBE": 0.0}, "in r²SCAN": {"parts": [{"part": "La vacancy", "site's depth under the top": 0.5, "neighbours": {"Si": "1 at 3.01, 1 at 3.06, 1 at 3.10, 1 at 3.13, 1 at 3.19, 1 at 3.31, 2 at 3.36, 1 at 3.51"}, "neighbours in the perfect cell": {"Si": "1 at 3.07, 1 at 3.13, 1 at 3.14, 2 at 3.19, 1 at 3.25, 1 at 3.27, 1 at 3.34, 1 at 3.36"}, "neighbours' mean Bader charges": {"Si": -0.56}}], "structure": {"elements, in order": "Si32La16Si32La15", "positions": [[15.4729, -4.7554, 6.5], [13.9256, -0.9981, 6.5], [13.9256, -6.3849, 7.4616], [15.4729, -2.6276, 7.4616], [12.3783, -6.0298, 9.32], [17.0202, -2.2725, 9.32], [17.0202, -0.1446, 10.2816], [12.3783, -3.9019, 10.2816], [9.2837, 2.7592, 6.5], [20.1147, -0.9981, 6.5], [7.7364, 1.1297, 7.4616], [9.2837, 4.887, 7.4616], [6.1891, 1.4848, 9.32], [10.831, 5.2421, 9.32], [23.2093, -0.1446, 10.2816], [6.1891, 3.6127, 10.2816], [15.4729, 2.7592, 6.5], [13.9256, 6.5165, 6.5], [13.9256, 1.1297, 7.4616], [15.4729, 4.887, 7.4616], [12.3783, 1.4848, 9.32], [4.6419, -2.2725, 9.32], [4.6419, -0.1446, 10.2816], [12.3783, 3.6127, 10.2816], [9.2837, -4.7554, 6.5], [7.7364, -0.9981, 6.5], [20.1147, 1.1297, 7.4616], [9.2837, -2.6276, 7.4616], [18.5674, 1.4848, 9.32], [10.831, -2.2725, 9.32], [10.831, -0.1446, 10.2816], [18.5674, 3.6127, 10.2816], [12.3783, -3.6915, 6.9808], [4.6419, 0.0658, 6.9808], [15.4729, -4.9659, 9.8008], [13.9256, -1.2086, 9.8008], [18.5674, -3.6915, 6.9808], [10.831, 0.0658, 6.9808], [9.2837, 2.5487, 9.8008], [20.1147, -1.2086, 9.8008], [12.3783, 3.8231, 6.9808], [17.0202, 0.0658, 6.9808], [15.4729, 2.5487, 9.8008], [13.9256, 6.306, 9.8008], [6.1891, -3.6915, 6.9808], [23.2093, 0.0658, 6.9808], [9.2837, -4.9659, 9.8008], [7.7364, -1.2086, 9.8008], [3.0634, 0.1999, 12.1764], [13.9936, -3.5992, 12.2019], [13.8714, -1.4474, 13.1228], [15.5749, -5.2256, 13.2062], [12.4567, -1.064, 15.0906], [4.6484, 2.6224, 15.1217], [16.9831, -2.6852, 15.852], [12.3149, -6.3878, 15.9128], [9.2707, 0.1909, 12.1851], [7.7735, 3.9436, 12.1695], [20.0479, -1.4275, 13.1125], [9.3922, 2.3405, 13.1112], [18.6125, -1.0699, 15.075], [10.8332, 2.7303, 15.0605], [10.8745, 4.9052, 15.8913], [6.3877, 1.1536, 15.7885], [15.4494, 0.1992, 12.1808], [13.9407, 3.9744, 12.1758], [13.9272, 6.0839, 13.1791], [15.5498, 2.3443, 13.1409], [12.345, 6.5359, 14.9349], [17.0246, 2.7176, 15.0827], [4.6152, -2.6207, 15.8846], [12.453, 1.1376, 15.885], [21.6271, 0.2049, 12.1556], [7.7627, -3.5483, 12.1854], [7.6818, -1.4146, 13.1493], [9.3429, -5.1751, 13.1041], [6.2321, -1.0551, 15.0643], [10.7757, -4.7982, 15.0277], [10.813, -2.6424, 15.8993], [18.6189, 1.1058, 15.8773], [12.3618, -6.228, 12.5957], [17.0417, -2.4898, 12.6071], [13.9658, -3.7779, 15.4097], [6.1962, 1.2734, 12.5885], [10.8423, 5.0406, 12.5833], [9.3227, 0.0721, 15.3773], [7.7953, 3.8157, 15.3592], [12.3919, 1.2812, 12.6039], [4.65, -2.4544, 12.6328], [15.488, 0.044, 15.3661], [13.9995, 3.8966, 15.4042], [18.5483, 1.2767, 12.5952], [10.8614, -2.4763, 12.6047], [21.6316, 0.0652, 15.3435], [7.7465, -3.7064, 15.3707]]}}}], "hops, with energies likewise": [{"hop": 1, "from form": 1, "to form": 1, "moves": ["La goes 3.87 Å, from La's site to La's site"], "saddle, eV": {"r²SCAN": 1.81, "PBEsol": 1.96, "RPBE": 1.71}, "r²SCAN Vineyard prefactor from form 1, THz": 7.4}], "directions": {"along [-110]": "The search found no route that advances without end.", "across [-110]": {"the hops in one period of r²SCAN's route, each in some orientation and sense": [1, 1], "limiting hop": {"r²SCAN": 1, "PBEsol": 1, "RPBE": 1}, "migration barrier, eV": {"r²SCAN": 1.81, "PBEsol": 1.96, "RPBE": 1.71, "spread": "0.25 eV, or 14% of their mean size"}, "activation energy, with its formation, eV": {"r²SCAN": 2.28, "PBEsol": 2.45, "RPBE": 2.11, "spread": "0.34 eV, or 15% of their mean size"}, "rates": {"r²SCAN unstable mode, i THz": 1.1, "r²SCAN Vineyard prefactor from form 1, in the fixed cell, THz": 7.4, "log10 of the passages over one such saddle each way, per second, over the number of defects in the lowest form": {"100 °C": {"r²SCAN": -11.5, "PBEsol": -13.6, "RPBE": -10.2, "spread": 3.4}, "300 °C": {"r²SCAN": -3.0, "PBEsol": -4.4, "RPBE": -2.1, "spread": 2.3}, "400 °C": {"r²SCAN": -0.6, "PBEsol": -1.8, "RPBE": 0.1, "spread": 1.9}}}, "log10 of the defect's own diffusion coefficient at 300 °C, in cm²/s": {"r²SCAN": -17.9, "PBEsol": -19.2, "RPBE": -17.0}, "log10 of δD, in cm³/s": {"100 °C": {"r²SCAN": -40.6, "PBEsol": -43.9, "RPBE": -38.2, "spread": 5.7}, "300 °C": {"r²SCAN": -29.8, "PBEsol": -32.2, "RPBE": -28.3, "spread": 3.9}, "400 °C": {"r²SCAN": -26.8, "PBEsol": -29.0, "RPBE": -25.5, "spread": 3.5}}, "limiting saddle, in r²SCAN": {"moving atoms": [{"element": "La", "off the straight line": 0.9, "neighbours": {"Si": "1 at 2.83, 1 at 3.01, 1 at 3.08, 1 at 3.15, 1 at 3.58"}, "Bader charge": 1.55}], "structure": {"elements, in order": "Si32La16Si32La15", "positions": [[15.4729, -4.7554, 6.5], [13.9256, -0.9981, 6.5], [13.9256, -6.3849, 7.4616], [15.4729, -2.6276, 7.4616], [12.3783, -6.0298, 9.32], [17.0202, -2.2725, 9.32], [17.0202, -0.1446, 10.2816], [12.3783, -3.9019, 10.2816], [9.2837, 2.7592, 6.5], [20.1147, -0.9981, 6.5], [7.7364, 1.1297, 7.4616], [9.2837, 4.887, 7.4616], [6.1891, 1.4848, 9.32], [10.831, 5.2421, 9.32], [23.2093, -0.1446, 10.2816], [6.1891, 3.6127, 10.2816], [15.4729, 2.7592, 6.5], [13.9256, 6.5165, 6.5], [13.9256, 1.1297, 7.4616], [15.4729, 4.887, 7.4616], [12.3783, 1.4848, 9.32], [4.6419, -2.2725, 9.32], [4.6419, -0.1446, 10.2816], [12.3783, 3.6127, 10.2816], [9.2837, -4.7554, 6.5], [7.7364, -0.9981, 6.5], [20.1147, 1.1297, 7.4616], [9.2837, -2.6276, 7.4616], [18.5674, 1.4848, 9.32], [10.831, -2.2725, 9.32], [10.831, -0.1446, 10.2816], [18.5674, 3.6127, 10.2816], [12.3783, -3.6915, 6.9808], [4.6419, 0.0658, 6.9808], [15.4729, -4.9659, 9.8008], [13.9256, -1.2086, 9.8008], [18.5674, -3.6915, 6.9808], [10.831, 0.0658, 6.9808], [9.2837, 2.5487, 9.8008], [20.1147, -1.2086, 9.8008], [12.3783, 3.8231, 6.9808], [17.0202, 0.0658, 6.9808], [15.4729, 2.5487, 9.8008], [13.9256, 6.306, 9.8008], [6.1891, -3.6915, 6.9808], [23.2093, 0.0658, 6.9808], [9.2837, -4.9659, 9.8008], [7.7364, -1.2086, 9.8008], [3.0973, 0.188, 12.1703], [13.9596, -3.5737, 12.1759], [13.8314, -1.4686, 13.1792], [15.5096, -5.2203, 13.1871], [12.4161, -1.1421, 15.1454], [5.0098, 2.8319, 14.6401], [17.0462, -2.7522, 15.9012], [12.2447, -6.4216, 15.9675], [9.2722, 0.1758, 12.1841], [7.8052, 3.9632, 12.1276], [20.0317, -1.4506, 13.1425], [9.3681, 2.3263, 13.1171], [18.5722, -1.0871, 15.0816], [10.8199, 2.707, 15.079], [10.8575, 4.8859, 15.8926], [6.0419, 1.1419, 15.9755], [15.4072, 0.1745, 12.1869], [13.9367, 3.9685, 12.1829], [13.9176, 6.082, 13.1768], [15.5334, 2.3123, 13.1386], [12.376, 6.5012, 14.9873], [16.9819, 2.6854, 15.0959], [4.5773, -2.6303, 15.8632], [12.4376, 1.085, 15.8566], [21.6248, 0.1941, 12.175], [7.752, -3.5665, 12.1961], [7.654, -1.4294, 13.1541], [9.3257, -5.1852, 13.1296], [6.1788, -1.0297, 15.0566], [10.7587, -4.7882, 15.0301], [10.6542, -2.5986, 15.8135], [18.5756, 1.082, 15.91], [12.3742, -6.2116, 12.6499], [17.0358, -2.4573, 12.5695], [15.0535, -5.1753, 16.1646], [6.2581, 1.2452, 12.5267], [10.8524, 5.0407, 12.593], [9.2521, 0.0728, 15.3709], [7.8241, 3.8086, 15.3684], [12.374, 1.271, 12.6113], [4.6321, -2.4745, 12.6269], [15.4363, -0.0114, 15.3727], [13.9736, 3.8442, 15.4047], [18.5354, 1.2625, 12.6096], [10.8374, -2.487, 12.5953], [21.6306, 0.0562, 15.3633], [7.6946, -3.7027, 15.3856]]}}}}, "for reference, copper's vacancy on (111), calculated alike": {"migration barrier, eV": {"r²SCAN": 0.74, "PBEsol": 0.75, "RPBE": 0.63}, "activation energy, with its formation, eV": {"r²SCAN": 1.61, "PBEsol": 1.68, "RPBE": 1.35}}, "doubts": ["Some of these results are doubtful; see the notes after them."], "notes_on_the_results": {"doubts": ["The potential's search left paths untried or unsettled that might be lower.", "In r²SCAN the Si adatom on (112) forms for under 0.15 eV, so in equilibrium this face wouldn't stay as it was cut."]}, "run_times": ["r²SCAN relaxation of the crystal, and its stresses in each functional, in the DFT code (6 atoms): 198 s on 16 vCPUs (AMD EPYC).", "r²SCAN relaxation of the clean face in the DFT code (24 atoms): 14 s on 16 vCPUs (AMD EPYC).", "r²SCAN relaxation (96 atoms): 48 s on 16 vCPUs (Intel Xeon 6975P-C).", "r²SCAN single point, with a search for lower electronic states, in the DFT code (96 atoms): 274 s on 16 vCPUs (Intel Xeon).", "PBEsol single point, with a search for lower electronic states, in the DFT code (96 atoms): 344 s on 16 vCPUs (Intel Xeon).", "RPBE single point, with a search for lower electronic states, in the DFT code (96 atoms): 178 s on 16 vCPUs (Intel Xeon 6975P-C).", "r²SCAN vibrations in the DFT code (96 atoms): 1,863 s on 16 vCPUs (Intel Xeon).", "search for forms and paths on a learned potential (95 atoms): 5,261 s on 16 vCPUs (AMD EPYC).", "r²SCAN single points on proposed structures in the DFT code, 4 runs (95 atoms): 12 to 20 s each on one H100.", "r²SCAN relaxation (95 atoms): 14 s on one H100.", "r²SCAN climbing-image elastic band in the DFT code (95 atoms): 27 s on one H100.", "r²SCAN single point, with a search for lower electronic states, in the DFT code, 2 runs (95 atoms): 17 s each on one H100.", "PBEsol single point, with a search for lower electronic states, in the DFT code, 2 runs (95 atoms): 13 to 19 s each on one H100.", "RPBE single point, with a search for lower electronic states, in the DFT code, 2 runs (95 atoms): 13 to 19 s each on one H100.", "r²SCAN vibrations, for some of the atoms, in the DFT code, 6 runs (95 atoms): 120 to 138 s each on one H100."]}